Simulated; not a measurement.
{"formula": "PbScO(AsO4)", "space_group": "C2/c", "property": "spin–orbit splittings at the band edges", "method": {"name": "r²SCAN with spin–orbit coupling", "program": "dft", "known_error": "In our tests on 11 semiconductors with no atom heavier than tellurium, r²SCAN's split-off energies were typically 5% under the measured ones (in Carrier and Wei, arXiv:cond-mat/0403409), while its gaps are usually too narrow, and its spin splittings have had only one test against measurement (Sakano et al., arXiv:1205.3005)."}, "notes": ["The bands, and so the gap, were made self-consistent with spin–orbit coupling, with no atom moved.", "The crystal has an inversion, which with time reversal keeps every level twofold, so no band's spins are split.", "Coordinates of k are in the reciprocal axes of the conventional cell.", "The remaining notes are on the crystal's structure and ground state.", "The gap in r²SCAN is typically 20 to 30% too narrow, by our tests.", "With spin–orbit coupling a gap in r²SCAN is usually too narrow, so it needn't be nearer the real one than the gap without."], "values": {"r²SCAN_gap_without_the_coupling_eV": 3.76, "r²SCAN_gap_with_the_coupling_eV": 3.56, "valence_top_at": "Γ", "conduction_bottom_at": "near k = (0.39, 0.3, −0.49)", "valence_spin_splitting_meV": 0, "valence_spin_splitting_coefficient_α_eV_Å": 0, "conduction_spin_splitting_meV": 0, "conduction_spin_splitting_coefficient_α_eV_Å": 0}, "structure": {"cell": {"a": 7.03, "b": 9.481, "c": 7.408, "beta": 114.04}, "sites": [["Pb", "4e", 0, 0.3111, 0.25], ["Sc", "4a", 0, 0, 0], ["As", "4e", 0, 0.682, 0.25], ["O", "4e", 0, 0.0772, 0.25], ["O", "8f", 0.1001, 0.2131, 0.6215], ["O", "8f", 0.1858, 0.4187, 0.9167]], "relaxed_in": "r²SCAN", "starting_structure": "a calculated one from the Alexandria database"}, "ground_state": {"method": "r²SCAN", "program": "dft", "energy_above_hull_meV_per_atom": 10, "magnetic_order": "none"}, "notes_on_the_results": {"notes": ["Without the coupling, neither edge is a threefold level that lies clear of the other bands, so no split-off energy is given."]}, "run_times": {"this_property": ["r²SCAN+SOC single point with band energies (16 atoms, 45 k-points, with a search for the band edges over many further k-points): 38 s on 16 vCPUs (Intel Xeon)."]}}